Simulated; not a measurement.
{"material": "amorphous Si₈₇Mg₁₃ oxynitride with 80% N", "family": "silicate glasses and oxynitrides", "design": {"base": "Si", "second": "Mg", "second_percent": 13, "third": null, "third_percent": 0, "fourth": null, "fourth_percent": 0, "nitrogen": 80}, "nominal_atomic_percent": {"Mg": 5.57, "N": 45.75, "O": 11.44, "Si": 37.25}, "method": "One cell of this glass, which learned potentials quenched from the melt and DFT then relaxed. One cell's values scatter about the glass's. Springs kept the hot anions from pairing. So fast a quench leaves more disorder than a real glass has, and the composition may really crystallise or unmix. VASP then calculated the cells in r²SCAN+rVV10 at one k-point, without spin. A cell counts as relaxed if no force is over 0.15 eV/Å. A learned potential proposes how the ions follow a strain or a field, and directions in which it slides are pinned. That can leave one cell's modulus a fifth too high. The moduli are Voigt's averages, an upper bound. Neighbours are counted within 1.32 times the cation's usual distance to its three nearest anions, and their means are over the cations. The mean bond length averages each kind of bond's median. The formation energy is from the elements' crystals and molecules, whose runs had their own cutoff and k-meshes, with no correction. The electrons' responses are plain r²SCAN's. The spectrum is of independent electrons on a finer mesh, with the empty bands raised by HSE06's shift. Tauc's line is fitted where α is 30,000 to 200,000 per cm, and no gap is given where it ends well below the cells' lowest transitions. The index is at 633 nm, from ε∞ in a finite field, with that spectrum's dispersion.", "check_against_measurements": {"summary": "Against measurements on dense films and bulk glasses of oxides and oxynitrides, this method's mean error, and its root-mean-square error in a change, were: density 1% low and 5% (45 cases); Young's modulus 18% low and 21% (29 cases); index 1% high and 3% (34 cases); dielectric constant κ 3% low and 37% (76 cases); Tauc gap 13% low and 23% (31 cases, and 1 with no value). Over amorphous materials of all sorts, they were 1% high and 2% for 50 bond lengths, and 1% high and 13% for 53 coordination numbers. No formation energy or thermal conductivity was compared.", "properties": {"density": {"bar": "met", "least_change_taken_as_resolved": "12%"}, "Young's modulus": {"bar": "missed, with an error in a change of 21% (23% among films), against a bar of 11% and 64% for predicting no change", "least_change_taken_as_resolved": "26%"}, "refractive index": {"bar": "missed, with an error in a change of 4.1% among films, against a bar of 3.5% and 19% for predicting no change", "least_change_taken_as_resolved": "7%"}, "dielectric constant κ": {"bar": "missed, with an error in a change of 37% (45% among films), against a bar of 15% and 90% for predicting no change", "least_change_taken_as_resolved": "45%"}, "Tauc gap": {"bar": "missed, with an error in a change of 23%, against a bar of 9% and 39% for predicting no change", "least_change_taken_as_resolved": "26%"}, "mean bond length": {"bar": "missed, with an error in a change of 2.7% among films, against a bar of 2% and 22% for predicting no change", "least_change_taken_as_resolved": "4%"}, "mean coordination number": {"bar": "missed, with an error in a change of 13% (15% among films), against a bar of 10% and 69% for predicting no change", "least_change_taken_as_resolved": "17%"}}}, "atoms_in_the_cell": {"Mg": 5, "N": 46, "O": 12, "Si": 38}, "density_g_per_cm3": 2.905, "youngs_modulus_gpa": 208.043, "mean_coordination": 4.093, "mean_bond_length_angstrom": 1.783, "formation_energy_ev_per_atom": -1.436, "static_dielectric_constant": 8.46, "refractive_index": 1.917, "tauc_gap_ev": 5.04, "bulk_modulus_gpa": 137.713, "shear_modulus_gpa": 83.336, "electronic_dielectric_constant": 3.584, "hse06_gap_between_levels_at_gamma_ev": 4.457, "failures": [], "structure_from_the_learned_potential": {"cubic_cell_side_angstrom": 10.512, "positions_angstrom": {"Mg": [[0.73, 1.333, 3.363], [8.268, 8.298, 10.477], [0.647, 5.482, 0.656], [5.722, 2.828, 6.705], [6.368, 6.201, 8.237]], "N": [[5.165, 8.831, 4.492], [1.239, 9.794, 9.8], [2.835, 1.271, 9.461], [9.271, 1.144, 5.793], [10.065, 7.621, 2.821], [0.394, 4.275, 4.736], [9.61, 4.113, 0.371], [8.984, 2.849, 8.297], [9.304, 9.676, 1.038], [10.443, 1.459, 10.266], [6.313, 9.725, 10.026], [7.653, 6.532, 1.212], [5.449, 7.966, 1.81], [1.715, 5.946, 2.354], [5.666, 2.562, 2.455], [0.956, 6.959, 5.147], [5.17, 6.191, 10.03], [4.884, 3.044, 10.389], [9.752, 5.568, 7.198], [0.897, 9.74, 5.809], [3.731, 9.842, 0.915], [1.979, 4.617, 6.557], [1.957, 1.89, 5.117], [10.308, 7.102, 9.789], [5.94, 9.25, 7.157], [8.102, 5.383, 9.144], [3.301, 8.151, 5.957], [7.813, 8.348, 3.187], [7.984, 7.809, 8.359], [7.595, 1.927, 0.065], [4.042, 3.232, 7.729], [1.372, 0.234, 1.875], [2.409, 8.532, 3.28], [6.141, 10.314, 2.271], [2.83, 4.906, 9.668], [0.666, 1.218, 7.603], [4.997, 2.147, 4.891], [3.798, 0.536, 3.361], [3.492, 0.244, 6.277], [4.503, 5.231, 1.708], [5.604, 1.159, 8.568], [9.605, 10.336, 3.77], [8.253, 0.197, 8.233], [6.993, 4.617, 6.849], [3.197, 3.923, 3.786], [9.562, 2.369, 3.122]], "O": [[2.517, 7.559, 9.902], [3.913, 6.133, 7.791], [6.905, 4.276, 0.876], [7.788, 6.281, 4.542], [5.811, 4.625, 4.392], [3.833, 9.411, 8.805], [8.282, 3.736, 4.826], [1.193, 7.908, 7.685], [9.195, 5.175, 2.815], [7.111, 1.025, 4.181], [3.932, 6.41, 3.943], [8.68, 9.019, 6.085]], "Si": [[0.181, 0.008, 0.728], [4.269, 4.598, 0.127], [0.52, 5.483, 5.988], [5.332, 9.951, 8.573], [3.581, 6.48, 9.367], [3.121, 4.603, 7.815], [5.804, 6.44, 1.178], [9.222, 6.624, 8.53], [9.216, 2.668, 10.134], [1.731, 0.632, 6.345], [8.218, 5.087, 0.346], [9.228, 9.119, 2.64], [4.561, 9.308, 6.061], [1.968, 3.651, 5.056], [7.212, 4.909, 5.162], [3.218, 5.416, 2.872], [9.373, 1.405, 7.445], [6.241, 8.819, 3.147], [6.29, 2.796, 0.886], [8.487, 4.41, 7.746], [8.689, 1.317, 4.119], [4.26, 2.198, 9.027], [7.748, 9.175, 7.405], [2.962, 10.146, 10.001], [9.766, 10.023, 5.417], [2.786, 10.012, 2.397], [1.616, 8.195, 6.133], [3.687, 7.938, 4.283], [1.123, 7.235, 3.319], [5.648, 1.075, 3.312], [7.123, 0.74, 9.467], [5.395, 9.499, 1.004], [1.16, 1.076, 9.173], [3.584, 1.237, 4.866], [1.067, 8.082, 9.288], [9.537, 3.906, 3.765], [8.511, 6.718, 3.037], [4.9, 3.45, 3.757]]}}, "structure_relaxed_by_dft": {"cubic_cell_side_angstrom": 10.499, "positions_angstrom": {"Mg": [[0.708, 1.333, 3.376], [8.26, 8.285, 10.471], [0.642, 5.486, 0.65], [5.723, 2.831, 6.691], [6.37, 6.208, 8.226]], "N": [[5.166, 8.812, 4.491], [1.233, 9.786, 9.79], [2.841, 1.27, 9.439], [9.261, 1.138, 5.789], [10.054, 7.61, 2.809], [0.391, 4.268, 4.718], [9.6, 4.115, 0.375], [8.96, 2.842, 8.294], [9.293, 9.676, 1.03], [10.435, 1.469, 10.256], [6.307, 9.705, 10.011], [7.641, 6.525, 1.208], [5.437, 7.948, 1.815], [1.716, 5.938, 2.342], [5.67, 2.563, 2.457], [0.95, 6.951, 5.137], [5.166, 6.193, 10.016], [4.879, 3.031, 10.375], [9.734, 5.559, 7.184], [0.902, 9.728, 5.813], [3.721, 9.822, 0.914], [1.963, 4.601, 6.548], [1.959, 1.885, 5.106], [10.288, 7.094, 9.789], [5.94, 9.235, 7.146], [8.092, 5.378, 9.134], [3.292, 8.144, 5.951], [7.806, 8.34, 3.171], [7.972, 7.801, 8.361], [7.588, 1.923, 0.074], [4.047, 3.234, 7.708], [1.377, 0.261, 1.878], [2.401, 8.523, 3.275], [6.131, 10.303, 2.255], [2.833, 4.899, 9.643], [0.665, 1.228, 7.595], [4.992, 2.158, 4.887], [3.812, 0.526, 3.366], [3.495, 0.246, 6.282], [4.502, 5.215, 1.704], [5.611, 1.157, 8.551], [9.601, 10.319, 3.768], [8.248, 0.189, 8.223], [6.968, 4.619, 6.847], [3.191, 3.92, 3.777], [9.515, 2.362, 3.114]], "O": [[2.518, 7.551, 9.888], [3.905, 6.13, 7.764], [6.888, 4.278, 0.872], [7.775, 6.283, 4.534], [5.812, 4.631, 4.364], [3.832, 9.395, 8.792], [8.282, 3.745, 4.847], [1.179, 7.885, 7.682], [9.163, 5.168, 2.807], [7.089, 0.991, 4.196], [3.921, 6.401, 3.939], [8.678, 8.992, 6.08]], "Si": [[0.186, 0.021, 0.733], [4.268, 4.584, 0.122], [0.512, 5.474, 5.975], [5.329, 9.938, 8.559], [3.583, 6.473, 9.347], [3.114, 4.595, 7.799], [5.798, 6.428, 1.177], [9.211, 6.616, 8.521], [9.207, 2.669, 10.128], [1.732, 0.634, 6.344], [8.206, 5.083, 0.349], [9.221, 9.109, 2.63], [4.558, 9.294, 6.056], [1.965, 3.647, 5.038], [7.196, 4.913, 5.162], [3.214, 5.406, 2.861], [9.358, 1.397, 7.446], [6.235, 8.813, 3.142], [6.284, 2.793, 0.889], [8.469, 4.402, 7.734], [8.667, 1.302, 4.124], [4.265, 2.194, 9.001], [7.742, 9.157, 7.398], [2.956, 10.132, 9.987], [9.76, 10.003, 5.416], [2.783, 10.004, 2.399], [1.608, 8.18, 6.13], [3.683, 7.929, 4.278], [1.122, 7.22, 3.313], [5.637, 1.068, 3.304], [7.126, 0.735, 9.46], [5.384, 9.475, 0.997], [1.166, 1.092, 9.162], [3.589, 1.234, 4.869], [1.06, 8.07, 9.284], [9.514, 3.898, 3.754], [8.496, 6.715, 3.027], [4.894, 3.451, 3.745]]}}, "run_times": ["melt and quench on the learned potential PET-MAD-S 1.6 (with VASP's single points, to correct its pressure), 6 runs (100 to 101 atoms): 4,822 to 6,748 s each on 4 vCPUs (AMD EPYC).", "r²SCAN+rVV10 relaxation in VASP, 6 runs (100 to 101 atoms): 188 to 698 s each on 16 vCPUs (AMD EPYC, Intel Xeon).", "r²SCAN response to a field in VASP, 4 runs (100 to 101 atoms): 455 to 772 s each on 16 vCPUs (AMD EPYC, Intel Xeon).", "r²SCAN+rVV10 force constants in VASP, 4 runs (100 to 101 atoms): 372 to 515 s each on 16 vCPUs (AMD EPYC).", "r²SCAN+rVV10 elastic constants in VASP, 6 runs (100 to 101 atoms): 431 to 988 s each on 16 vCPUs (AMD EPYC, Intel Xeon).", "HSE06 levels in VASP, 4 runs (100 to 101 atoms): 69 to 110 s each on 16 vCPUs (AMD EPYC, Intel Xeon).", "r²SCAN optical spectrum in VASP, 4 runs (100 to 101 atoms): 325 to 506 s each on 16 vCPUs (AMD EPYC)."]}